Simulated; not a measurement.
{"formula": "Mg2TiRh4Ga", "space_group": "P4/mmm", "property": "electric field gradients and quadrupole couplings", "method": {"name": "r²SCAN", "program": "dft", "known_error": "In our tests on 74 crystals, 83 quadrupole couplings of various elements lay typically 10% from the measured ones, and within 25% four times in five, though small ones can be far off."}, "notes": ["The gradients are for atoms at rest. Vzz is the tensor's principal value of largest size. A coupling is the size of eQVzz/h, for the isotope's tabulated quadrupole moment Q (Stone, IAEA, INDC(NDS)-0833, 2021). A site's number counts its element's sites in the structure's order."], "caution": "Some of these results are doubtful; see the notes after them.", "structure": {"cell": {"a": 4.302, "c": 6.122}, "sites": [["Mg", "1a", 0, 0, 0], ["Mg", "1d", 0.5, 0.5, 0.5], ["Ti", "1b", 0, 0, 0.5], ["Rh", "4i", 0, 0.5, 0.2487], ["Ga", "1c", 0.5, 0.5, 0]], "relaxed_in": "r²SCAN", "starting_structure": "a calculated one from the Open Quantum Materials Database"}, "values": {"sites": {"Mg1": {"Vzz_1e21_V_per_m2": -0.43, "asymmetry": 0.0, "isotope": "25Mg", "quadrupole_coupling_size_MHz": 2.09, "highest_NQR_line_MHz": 0.627}, "Mg2": {"Vzz_1e21_V_per_m2": 0.62, "asymmetry": 0.0, "isotope": "25Mg", "quadrupole_coupling_size_MHz": 2.98, "highest_NQR_line_MHz": 0.894}, "Ti": {"Vzz_1e21_V_per_m2": -0.05, "asymmetry": 0.0, "isotope": "49Ti", "quadrupole_coupling_size_MHz": 0.302, "highest_NQR_line_MHz": 0.065}, "Rh": {"Vzz_1e21_V_per_m2": -2.82, "asymmetry": 0.99}, "Ga": {"Vzz_1e21_V_per_m2": 0.42, "asymmetry": 0.0, "Vzz_axis": "along c", "isotope": "69Ga", "quadrupole_coupling_size_MHz": 1.72, "highest_NQR_line_MHz": 0.862}}}, "ground_state": {"method": "r²SCAN", "program": "dft", "energy_above_hull_meV_per_atom": 0, "magnetic_order": "none"}, "notes_on_the_results": {"notes": ["By Löwdin's projections, Ga's p orbital along the axis of Vzz holds 0.87 electrons, and the two across it 0.90 each on average. These counts move charge from anions to cations, so they compare only between sites with like neighbours, and to about 0.03 electron. In our tests an imbalance of under 0.2 electron followed the gradient poorly.", "At Mg1, Mg2, Ti and Rh, a coarser mesh of k-points may change the gradient by up to a quarter, or by 0.04 × 10²¹ V/m² where it is small.", "Where the asymmetry is near 1, Vzz's sign and axis say little."]}, "run_times": {"this_property": ["r²SCAN single point with electric field gradients (8 atoms, 3,528 k-points): 13 s on 16 vCPUs (AMD EPYC).", "r²SCAN single point with electric field gradients (8 atoms, 1,694 k-points): 24 s on 4 vCPUs (AMD EPYC).", "r²SCAN single point (8 atoms, 768 k-points): 19 s on 4 vCPUs (AMD EPYC).", "Together these used 6.3 vCPU-minutes."]}}